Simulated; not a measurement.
{"formula": "Fe2Ge", "space_group": "P-62m", "property": "Bader charges", "method": {"name": "r²SCAN, with Bader's analysis of the density", "program": "our DFT code", "known_error": "In our tests on over 100 crystals, our DFT code's and VASP's mean charges of an element differed by 0.01 e in the median, and by about 0.3 e at most, in perchlorates, where our DFT code's match a calculation with all the electrons."}, "notes": ["Sites are numbered by element in the order of the structure's list, and are given only where an element's atoms differ by 0.05 e or more.", "A Bader charge is not an oxidation state: in a salt it's usually smaller, and in an alloy it also counts how the atoms share the space.", "Our own script averages the atoms' charges, and gives any maximum of the density on a bond between two like atoms of a non-metal or metalloid to those atoms.", "Electrons between the atoms, as in an electride, count as an atom's unless the density has a maximum there.", "The remaining notes are on the crystal's structure and ground state.", "r²SCAN puts the magnetic metals Cr, Fe and Co too low in energy beside many of their compounds, so one that has been made can seem unstable, most of all where that element is among its competing phases.", "r²SCAN can give a metal moments that are too large, or that the real one lacks, and can choose the wrong order."], "caution": "The crystal's structure or ground state is in some doubt; see the notes after the results.", "values": {"mean_charges_e": {"Fe": 0.23, "Ge": -0.45}, "charges_of_unlike_sites_e": {"Fe1": 0.35, "Fe2": 0.1}, "mean_basin_volumes_Å3": {"Fe": 11.5, "Ge": 14.6}}, "structure": {"cell": {"a": 6.528, "c": 3.047}, "sites": [["Fe", "3f", 0.3892, 0, 0], ["Fe", "3g", 0.7268, 0, 0.5], ["Ge", "1a", 0, 0, 0], ["Ge", "2d", "1/3", "2/3", 0.5]], "relaxed_in": "r²SCAN", "starting_structure": "a calculated one from the Open Quantum Materials Database"}, "ground_state": {"method": "r²SCAN", "program": "our DFT code", "energy_above_hull_meV_per_atom": 107, "magnetic_order": "ferromagnetic"}, "notes_on_the_results": {"notes": ["The remaining notes are on the crystal's structure and ground state.", "Another structure of this formula, one built by analogy with a form of Ni₂Ge, in space group Pnma, lies 25 meV per atom below the crystal."]}, "run_times": {"this_property": ["Our DFT code, r²SCAN single point with Bader charges (9 atoms, 1,024 k-points, spin-polarised): 1.9 min on 4 vCPUs (AMD EPYC)."]}}